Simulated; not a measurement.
{"formula": "RbBSe3", "space_group": "P2_1/c", "property": "point defect", "of": {"defect": "Br on Se's site", "site": ["Se", "4e", 0.0353, 0.6921, 0.8633]}, "method": {"name": "DD-RSH-CAM supercell at one k-point, with the atoms held where r²SCAN+rVV10 left them after a search in PBEsol, and corrected for its size", "program": "VASP 6.6.1, with our DFT code for the band gap and the permittivities, and pydefect 0.10.1 for the correction", "known_error": "Seventeen donors' levels were 0.19 eV from measured ones on average, but the six deeper than 0.1 eV were 0.4 off and the worst 1.7."}, "notes": ["Charges from +1 to −1 were calculated, in a supercell of 60 atoms whose images lie 10.6 Å apart. There, at one mean-value k-point, away from Γ, VASP relaxed 13 defect structures with PBEsol, and then, with r²SCAN+rVV10, the best at each charge that the defect held. A relaxation stops, often at its first step in the second functional, once it is predicted to gain under 4 meV more in the first or 8 meV in the second, and that gain is counted. One that runs out of steps may have up to 50 meV left. The size correction (after Kumagai and Oba) uses a static permittivity of 6.1 to 9.7 by axis. Of three sites it is on the one that is lowest at a charge of +1, by 0.22 and 0.34 eV in PBEsol. Its other charges were started only there, and on another site its levels may differ.", "VASP then ran DD-RSH-CAM on four of the defect's structures and on the perfect cell, with the atoms held. Those are the states that were stable in r²SCAN or might become so, and the hybrid hasn't tested any other charge. The valence-band top is the perfect cell's highest level, moved by r²SCAN's step from its k-point to the true top, and the gap of 3.3 eV is DD-RSH-CAM's by our DFT code. DD-RSH-CAM's share of exact exchange falls from 100% at short range to 22% at long range, which is the inverse of the crystal's electronic permittivity, and is half way between at 0.4 Å.", "Only the nearest neighbours are listed, so longer bonds may be left out.", "The remaining notes are on the crystal's structure and ground state.", "The gap in r²SCAN+rVV10 is typically 20 to 30% too narrow, by our tests."], "caution": "Some of these results are doubtful; see the notes after them.", "values": {"host_band_gap_eV": 3.28, "stable_charges": [1, -1], "further_charges_may_be_stable": true, "transition_levels": [{"charges": "+1/-1", "above_valence_band_eV": 1.71, "below_conduction_band_eV": 1.57}]}, "structure": {"cell": {"a": 7.211, "b": 12.312, "c": 6.169, "beta": 105.11}, "sites": [["Rb", "4e", 0.2437, 0.0764, 0.2948], ["B", "4e", 0.1982, 0.7294, 0.1789], ["Se", "4e", 0.0353, 0.6921, 0.8633], ["Se", "4e", 0.2969, 0.5872, 0.3384], ["Se", "4e", 0.4427, 0.6805, 0.6767]], "relaxed_in": "r²SCAN+rVV10", "starting_structure": "a measured one from the Crystallography Open Database"}, "ground_state": {"method": "r²SCAN+rVV10", "program": "our DFT code", "energy_above_hull_meV_per_atom": 0, "magnetic_order": "none"}, "notes_on_the_results": {"notes": ["As the Fermi level rises through the gap, the defect's charge goes from +1 to −1. (+1/−1) lies 1.71 eV above the valence-band top and 1.57 eV below the conduction-band bottom. It takes more than one electron at once, but there the charge 0 lies 0.05 eV higher, so near that a negative U isn't shown.", "Counting from the valence-band top, the study from r²SCAN+rVV10's energies, in HSE06's gap of 2.5 eV, has (+1/0) unsettled at 0.79 eV; (0/−1) at 1.36 eV. That puts (0/−1) 1.14 eV below HSE06's conduction-band bottom. That study's energy at a charge of 0 isn't plain r²SCAN's, whose self-interaction tends to spread a carrier. The trapped hole's energy is taken from its orbital, as calculated in the same structure without that carrier.", "At a charge of +1, it has 1 B at 2.06 Å, where Se had 2 B at 2.05 to 2.07 Å (of which 1 B is now 3.13 Å away), and lies 0.4 Å off the site. At a charge of −1, it has 1 B at 2.10 Å, where Se had 2 B at 2.05 to 2.07 Å (of which 1 B is now 3.39 Å away), and lies 0.5 Å off the site, and one Se atom has moved 1.0 Å off its site.", "At a charge of −1, DD-RSH-CAM leaves a force of 0.9 eV/Å, net of any in the perfect cell, on an atom, so that state might gain up to some tenths of an eV by relaxing. With self-interaction taken out, the study in r²SCAN traps a hole 1.36 eV from the valence-band top, at a charge of 0. Methods can differ by half an eV or more on such a carrier, even on one structure."]}, "run_times": {"this_property": ["Our DFT code, r²SCAN DFPT permittivity and Born charges with their ground state (20 atoms, 40 k-points, further k-points of its own for the field's response): 66 s on 16 vCPUs (Intel Xeon).", "Our DFT code, RPA@r²SCAN dielectric matrix at one q-point with its ground state (20 atoms, 2 k-points, 2,205 empty bands, 100 eV screening cutoff): 3.9 min on 16 vCPUs (Intel Xeon).", "Our DFT code, DD-RSH-CAM single point (20 atoms, 18 k-points): 2.1 min on 32 vCPUs (Intel Xeon).", "Our DFT code, DD-RSH-CAM's screened stand-in single point with band energies (20 atoms, 18 k-points, bands at 4 k-points): 5.6 min on 32 vCPUs (Intel Xeon).", "Our DFT code, r²SCAN single point (20 atoms, 18 k-points): 28 s on 4 vCPUs (AMD EPYC).", "Our DFT code, r²SCAN single point (20 atoms, 90 k-points): 13 s on 16 vCPUs (AMD EPYC).", "Our DFT code, r²SCAN single point with band energies, 3 runs (20 atoms, 18 k-points): from 12 s (bands at 24 k-points) to 17 s (bands at 60 k-points) on 16 vCPUs (AMD EPYC), summing to 42 s.", "Our DFT code, r²SCAN single point with band energies (20 atoms, 18 k-points, bands at 12 k-points): 42 s on 4 vCPUs (AMD EPYC).", "Our DFT code, HSE06 single point with band energies (20 atoms, 18 k-points, bands at 4 k-points): 1.8 min on 32 vCPUs (AMD EPYC).", "Our DFT code, r²SCAN single point with band energies (20 atoms, 40 k-points, bands at 4 k-points): 18 s on 4 vCPUs (AMD EPYC).", "Our DFT code, r²SCAN DFPT Γ-point phonons, permittivity and Born charges with their ground state (20 atoms, 40 k-points, further k-points of its own for the field's response): 3.2 min on 16 vCPUs (Intel Xeon).", "pydefect, finite-size charge corrections, 31 runs: 2 to 4 s each on 4 vCPUs (AMD EPYC), summing to 82 s.", "Its runs, timed or not, include those on the perfect crystal, and the semilocal search for the defect's structures."]}}